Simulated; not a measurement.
{"formula": "Ca5Sn3", "space_group": "P6_3/mcm", "property": "relaxed structure and formation energy", "method": {"name": "r²SCAN", "program": "dft", "known_error": "On alloys and other crystals with few anions or none in our tests, it missed measured formation enthalpies by 0.05 eV per atom and volumes by 1.5% on average. Its competing phases and elements may have used any of our builds. Put on one zero, their energies agreed within 0.13 meV per atom in nine of ten, but about one magnetic run in fifty ended in another state."}, "notes": ["A learned potential took the relaxation's first steps, and DFT finished it. No distortion of lower symmetry was looked for, except any that an order of spins or orbitals brings, so the crystal may be unstable against one.", "The values with spin–orbit coupling rest on a further run, with no atom moved. All the others leave it out.", "The hull is built from a list of measured and predicted phases of these elements, in the same method. Most of those were relaxed by a learned potential and then loosely by DFT, which in a few left the potential's cell as it was.", "The states at the Fermi level are averaged over about 0.1 eV.", "A label such as Ca1 counts that element's sites, in the structure's order.", "The formation energy is relative to fcc Ca and grey Sn.", "r²SCAN puts grey tin, the reference for Sn, about 0.1 eV per atom too far below white tin, the metal (against the real difference in Mehl et al., arXiv:2010.07168). So a metal's formation energy can be about 0.1 eV too high for each Sn atom, as our fit to measured intermetallics also finds, with a wide scatter. That changes its energy above the hull only where elemental Sn is a competing phase."], "structure": {"cell": {"a": 9.348, "c": 6.825}, "sites": [["Ca", "4d", "1/3", "2/3", 0], ["Ca", "6g", 0.2731, 0, 0.25], ["Sn", "6g", 0.6167, 0, 0.25]], "relaxed_in": "r²SCAN", "before_relaxation": {"source": "a calculated one from the Open Quantum Materials Database", "space_group": "P6_3/mcm", "cell": {"a": 9.341, "c": 6.791}, "sites": [["Ca", "4d", "1/3", "2/3", 0], ["Ca", "6g", 0.2685, 0, 0.25], ["Sn", "6g", 0.6131, 0, 0.25]]}}, "values": {"formation_energy_eV_per_atom": -0.715, "energy_above_hull_meV_per_atom": 47, "cohesive_energy_eV_per_atom": 3.24, "band_gap_eV": 0.0, "states_at_fermi_level_per_eV_per_atom": 0.76, "unenhanced_sommerfeld_coefficient_mJ_per_K2_per_mol_of_atoms": 1.8, "density_g_per_cm3": 3.58, "volume_Å3_per_atom": 32.28, "magnetic_order": "none", "formation_energy_with_spin_orbit_eV_per_atom": -0.719, "band_gap_with_spin_orbit_eV": 0.0, "states_at_fermi_level_with_spin_orbit_per_eV_per_atom": 0.77, "dimensions_of_bonding": 3, "is_polar": false, "nearest_neighbours_Å": {"Ca–Sn": 3.2}, "neighbours": {"Ca1": "6 Sn at 3.37 Å and 8 Ca (2 at 3.41 and 6 at 3.83 Å)", "Ca2": "5 Sn (2 at 3.20, 1 at 3.21 and 2 at 3.56 Å) and 4 Ca at 3.83 Å", "Sn": "9 Ca at 3.20 to 3.56 Å"}, "lowest_mixture_of_other_formulas": [{"formula": "Ca2Sn", "space_group": "Pnma", "share_of_atoms": 0.75, "formation_energy_eV_per_atom": -0.766, "structure_is_from": "the Materials Project"}, {"formula": "CaSn", "space_group": "Cmcm", "share_of_atoms": 0.25, "formation_energy_eV_per_atom": -0.75, "structure_is_from": "the Materials Project"}], "energy_above_that_mixture_meV_per_atom": 47}, "notes_on_the_results": {"notes": ["Another structure of this formula, one from the Materials Project in space group I4/mcm, lies 41 meV per atom below the crystal. That structure has a formation energy of −0.756 eV per atom and 32.0 Å³ per atom, and is listed with 16 atoms in its primitive cell. On its own mesh of k-points, that structure's gap is zero in r²SCAN.", "The relaxed crystal is itself among the listed phases, one built by analogy with a form of Ca₅Pb₃.", "No lower state came from starting with parallel or opposed spins. The first, coarse run had moments, which died in the relaxation."]}, "run_times": {"relaxation_and_ground_state": ["The learned potential PET-MAD, first guess at the structure, which DFT may not use (16 atoms): 12 s on 4 vCPUs (Intel Xeon).", "r²SCAN single point, 7 runs (16 atoms): from 16 s (80 k-points, light settings) to 47 s (80 k-points, spin-polarised, light settings) on 4 vCPUs (Intel Xeon), summing to 3.7 min.", "r²SCAN single point, 4 runs (spin-polarised, light settings): from 10 s (16 atoms, 80 k-points) to 51 s (32 atoms, 40 k-points) on 16 vCPUs, summing to 1.7 min.", "r²SCAN relaxation, 2 runs (16 atoms, 96 k-points, spin-polarised, 4 steps): 30 to 44 s each on 16 vCPUs (Intel Xeon).", "r²SCAN single point with band energies (16 atoms, 150 k-points, bands at 68 k-points): 24 s on 16 vCPUs (Intel Xeon).", "r²SCAN single point with density of states (16 atoms, 45 k-points, 360-point k-mesh for the density of states): 20 s on 16 vCPUs (Intel Xeon).", "r²SCAN+SOC single point with density of states (16 atoms, 45 k-points, 360-point k-mesh for the density of states): 53 s on 16 vCPUs (Intel Xeon).", "Together these used 89 vCPU-minutes."]}}